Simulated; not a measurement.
{"formula": "Na3VSi4O11·H2O", "space_group": "P-1", "property": "electric field gradients and quadrupole couplings", "method": {"name": "r²SCAN+U (U = 1 eV on V)", "program": "dft", "known_error": "In our tests on 74 crystals, none a known magnet or with a U, 83 quadrupole couplings lay typically 10% from the measured ones, but small ones can be far off, and in four salts with nearly degenerate d orbitals Fe's Mössbauer splittings were mostly 1.6 to 3 times too large."}, "notes": ["The gradients are for atoms at rest. Vzz is the tensor's principal value of largest size. A coupling is the size of eQVzz/h, for the isotope's tabulated quadrupole moment Q (Stone, IAEA, INDC(NDS)-0833, 2021). A site's number counts its element's sites in the structure's order.", "The gradients are those of the magnetic state, whose order, uneven filling of the orbitals or slight distortion can give a site a gradient or an asymmetry that the structure's symmetry forbids. Where it makes a site's atoms differ, the largest is given. An NQR line leaves out the hyperfine field of that order, which would split it.", "Our tests had no ²H. Where water or a CH₃, NH₃ or NH₄ group turns, a measured coupling is an average, and can be far smaller.", "The remaining notes are on the crystal's structure and ground state.", "In our tests on oxides, the gap in r²SCAN with a U missed measured ones by 0.5 eV on average, and was about as often too wide as too narrow.", "r²SCAN+U can choose the wrong magnetic order, or give one to a crystal that really has none."], "caution": "Some of these results are doubtful; see the notes after them.", "structure": {"cell": {"a": 7.501, "b": 8.684, "c": 9.051, "alpha": 62.6, "beta": 83.56, "gamma": 88.32}, "sites": [["Na", "2i", 0.1324, 0.6015, 0.1761], ["Na", "2i", 0.1584, 0.1477, 0.5769], ["Na", "2i", 0.354, 0.2613, 0.8735], ["V", "1a", 0, 0, 0], ["V", "1e", 0.5, 0.5, 0], ["H", "2i", 0.2979, 0.524, 0.4636], ["H", "2i", 0.3987, 0.436, 0.3617], ["Si", "2i", 0.1019, 0.2528, 0.1709], ["Si", "2i", 0.2364, 0.9085, 0.3049], ["Si", "2i", 0.2801, 0.7092, 0.6796], ["Si", "2i", 0.3854, 0.907, 0.8461], ["O", "2i", 0.0577, 0.2128, 0.0223], ["O", "2i", 0.0696, 0.6645, 0.761], ["O", "2i", 0.1023, 0.8378, 0.2253], ["O", "2i", 0.1391, 0.0654, 0.3381], ["O", "2i", 0.2332, 0.0326, 0.8629], ["O", "2i", 0.2694, 0.3816, 0.1213], ["O", "2i", 0.2815, 0.7503, 0.484], ["O", "2i", 0.2869, 0.431, 0.434], ["O", "2i", 0.346, 0.8886, 0.6779], ["O", "2i", 0.4084, 0.5518, 0.7693], ["O", "2i", 0.4001, 0.7178, 0.9991], ["O", "2i", 0.4256, 0.9846, 0.1894]], "relaxed_in": "r²SCAN+U (U = 1 eV on V)", "starting_structure": "a measured one from the Crystallography Open Database"}, "values": {"sites": {"Na1": {"Vzz_1e21_V_per_m2": -1.21, "asymmetry": 0.4, "Vzz_axis": "at 21° to its shortest bond (to O)", "isotope": "23Na", "quadrupole_coupling_size_MHz": 3.05, "highest_NQR_line_MHz": 1.57}, "Na2": {"Vzz_1e21_V_per_m2": 0.82, "asymmetry": 0.04, "Vzz_axis": "at 74° to its shortest bond (to O)", "isotope": "23Na", "quadrupole_coupling_size_MHz": 2.05, "highest_NQR_line_MHz": 1.03}, "Na3": {"Vzz_1e21_V_per_m2": -2.28, "asymmetry": 0.52, "Vzz_axis": "towards a neighbouring O", "isotope": "23Na", "quadrupole_coupling_size_MHz": 5.72, "highest_NQR_line_MHz": 2.99}, "V1": {"Vzz_1e21_V_per_m2": -7.72, "asymmetry": 0.37, "isotope": "51V", "quadrupole_coupling_size_MHz": 9.71, "highest_NQR_line_MHz": 2.05}, "V2": {"Vzz_1e21_V_per_m2": -7.27, "asymmetry": 0.34, "isotope": "51V", "quadrupole_coupling_size_MHz": 9.14, "highest_NQR_line_MHz": 1.94}, "H1": {"Vzz_1e21_V_per_m2": 4.0, "asymmetry": 0.11, "isotope": "2H", "quadrupole_coupling_size_MHz": 0.276, "highest_NQR_line_MHz": 0.215}, "H2": {"Vzz_1e21_V_per_m2": 2.91, "asymmetry": 0.14, "isotope": "2H", "quadrupole_coupling_size_MHz": 0.201, "highest_NQR_line_MHz": 0.158}, "Si1": {"Vzz_1e21_V_per_m2": -3.13, "asymmetry": 0.91}, "Si2": {"Vzz_1e21_V_per_m2": -3.39, "asymmetry": 0.07}, "Si3": {"Vzz_1e21_V_per_m2": -3.17, "asymmetry": 0.14}, "Si4": {"Vzz_1e21_V_per_m2": -3.85, "asymmetry": 0.23}, "O1": {"Vzz_1e21_V_per_m2": 5.26, "asymmetry": 0.07, "isotope": "17O", "quadrupole_coupling_size_MHz": 3.26, "highest_NQR_line_MHz": 0.977}, "O2": {"Vzz_1e21_V_per_m2": 8.42, "asymmetry": 0.3, "isotope": "17O", "quadrupole_coupling_size_MHz": 5.21, "highest_NQR_line_MHz": 1.54}, "O3": {"Vzz_1e21_V_per_m2": 4.62, "asymmetry": 0.56, "isotope": "17O", "quadrupole_coupling_size_MHz": 2.86, "highest_NQR_line_MHz": 0.814}, "O4": {"Vzz_1e21_V_per_m2": 6.89, "asymmetry": 0.7, "isotope": "17O", "quadrupole_coupling_size_MHz": 4.26, "highest_NQR_line_MHz": 1.18}, "O5": {"Vzz_1e21_V_per_m2": 4.94, "asymmetry": 0.41, "isotope": "17O", "quadrupole_coupling_size_MHz": 3.05, "highest_NQR_line_MHz": 0.888}, "O6": {"Vzz_1e21_V_per_m2": 6.19, "asymmetry": 0.39, "isotope": "17O", "quadrupole_coupling_size_MHz": 3.83, "highest_NQR_line_MHz": 1.12}, "O7": {"Vzz_1e21_V_per_m2": 8.06, "asymmetry": 0.48, "isotope": "17O", "quadrupole_coupling_size_MHz": 4.99, "highest_NQR_line_MHz": 1.44}, "O8": {"Vzz_1e21_V_per_m2": -13.5, "asymmetry": 0.87, "isotope": "17O", "quadrupole_coupling_size_MHz": 8.34, "highest_NQR_line_MHz": 2.25}, "O9": {"Vzz_1e21_V_per_m2": 7.37, "asymmetry": 0.5, "isotope": "17O", "quadrupole_coupling_size_MHz": 4.56, "highest_NQR_line_MHz": 1.31}, "O10": {"Vzz_1e21_V_per_m2": 4.46, "asymmetry": 0.79, "isotope": "17O", "quadrupole_coupling_size_MHz": 2.76, "highest_NQR_line_MHz": 0.756}, "O11": {"Vzz_1e21_V_per_m2": 5.27, "asymmetry": 0.26, "isotope": "17O", "quadrupole_coupling_size_MHz": 3.26, "highest_NQR_line_MHz": 0.965}, "O12": {"Vzz_1e21_V_per_m2": 8.51, "asymmetry": 0.16, "isotope": "17O", "quadrupole_coupling_size_MHz": 5.26, "highest_NQR_line_MHz": 1.57}}}, "ground_state": {"method": "r²SCAN+U", "program": "dft", "energy_above_hull_meV_per_atom": 4, "magnetic_order": "ferromagnetic", "kind_of_order_is_decided_in_this_method": false}, "notes_on_the_results": {"notes": ["Where the asymmetry is near 1, Vzz's sign and axis say little.", "The remaining notes are on the crystal's structure and ground state.", "The magnetic order is undecided, since the lowest states are too close to rank with confidence.", "The electrons with a U may settle in several states, and this is the lowest that a search found in this cell."]}, "run_times": {"this_property": ["r²SCAN+U single point with electric field gradients (44 atoms, 96 k-points, spin-polarised): 2.8 min on 16 vCPUs (Intel Xeon)."]}}